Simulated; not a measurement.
{"formula": "Ca2Pd2ZnGa", "space_group": "Ibam", "property": "electric field gradients and quadrupole couplings", "method": {"name": "r²SCAN", "program": "our DFT code", "known_error": "In our tests on 74 crystals, 83 quadrupole couplings of various elements lay typically 10% from the measured ones, and within 25% four times in five, though small ones can be far off."}, "notes": ["The gradients are for atoms at rest. Vzz is the tensor's principal value of largest size. A coupling is the size of eQVzz/h, for the isotope's tabulated quadrupole moment Q (Stone, IAEA, INDC(NDS)-0833, 2021).", "The gradient at Pd is what is left of large parts that cancel. In our repeats of gradients over 0.3 × 10²¹ V/m² that passed our other checks, our DFT code's and VASP's sizes differed by over a quarter at 3 of 36 sites of Pd and 12 of 55 of Pt."], "caution": "Some of these results are doubtful; see the notes after them.", "structure": {"cell": {"a": 6.023, "b": 13.905, "c": 6.056}, "sites": [["Ca", "8j", 0.2467, 0.1701, 0], ["Pd", "8j", 0.2444, 0.3978, 0], ["Zn", "4a", 0, 0, 0.25], ["Ga", "4b", 0.5, 0, 0.25]], "relaxed_in": "r²SCAN", "starting_structure": "a calculated one from the Alexandria database"}, "values": {"sites": {"Ca": {"Vzz_1e21_V_per_m2": 0.81, "asymmetry": 0.05, "isotope": "43Ca", "quadrupole_coupling_size_MHz": 0.797, "highest_NQR_line_MHz": 0.171}, "Pd": {"Vzz_1e21_V_per_m2": 1.25, "asymmetry": 0.41, "isotope": "105Pd", "quadrupole_coupling_size_MHz": 20.0, "highest_NQR_line_MHz": 5.8}, "Zn": {"Vzz_1e21_V_per_m2": -1.34, "asymmetry": 0.26, "isotope": "67Zn", "quadrupole_coupling_size_MHz": 3.94, "highest_NQR_line_MHz": 1.17}, "Ga": {"Vzz_1e21_V_per_m2": -3.23, "asymmetry": 0.05, "Vzz_axis": "along b", "isotope": "69Ga", "quadrupole_coupling_size_MHz": 13.4, "highest_NQR_line_MHz": 6.69}}}, "ground_state": {"method": "r²SCAN", "program": "our DFT code", "energy_above_hull_meV_per_atom": 83, "magnetic_order": "none"}, "notes_on_the_results": {"notes": ["By Löwdin's projections, Ga's p orbital along the axis of Vzz holds 0.92 electrons, and the two across it 0.77 each on average. These counts move charge from anions to cations, so they compare only between sites with like neighbours, and to about 0.03 electron. In our tests an imbalance of under 0.2 electron followed the gradient poorly.", "At Ca, Pd and Zn, a coarser mesh of k-points may change the gradient by up to a quarter, or by 0.04 × 10²¹ V/m² where it is small."]}, "run_times": {"this_property": ["Our DFT code, r²SCAN single point with electric field gradients, 2 runs (12 atoms): 15 s (432 k-points) and 26 s (864 k-points) on 16 vCPUs (AMD EPYC).", "Our DFT code, r²SCAN single point (12 atoms, 432 k-points): 19 s on 16 vCPUs (AMD EPYC).", "Together these used 16 vCPU-minutes."]}}